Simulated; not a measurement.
{"formula": "AlN", "crystal": "AlN", "space_group": "P6_3mc", "property": "how much a point defect lowers the lattice thermal conductivity", "of": {"defect": "Sn on Al's site", "site": "2b (0.3333, 0.6667, 0.0017)", "charge": -1, "unpaired_electrons": 0, "guest's_distance_from_that_site_in_r²SCAN_Å": 0.11, "masses_amu": {"Sn": 118.7, "Al": 27.0}, "1e20_per_cm3_as_percent_of_the_atoms": 0.1}, "series": ["Defects on Al's site in AlN, at a charge of −1, as scatterers of heat", "Sn on Al's site in AlN, at each charge, as a scatterer of heat", "Sn on Al's site in different crystals, at a charge of −1, as a scatterer of heat"], "method": {"programs": "VASP 6.6.1 for the forces, phono3py 4.13 for three-phonon scattering and the Boltzmann equation, FourPhonon 1.3 for four-phonon scattering, and our own scripts for the sum over the three lowest branches, isotope scattering (by Tamura's formula), relaxations, force constants and T-matrix", "steps": ["The defect's spin and starting structure were taken from a separate search of ours in VASP, among several structures. By that search's energies in r²SCAN, set against HSE06's band edges, this is its stable charge for Fermi levels from 4.56 to 5.6 eV above the valence-band top, in a gap of 5.6 eV.", "It was relaxed in r²SCAN in supercells of 72 and 192 sites, and from r²SCAN's structure in HSE06 and in PBEsol in 72, each at that method's own lattice constants, in a uniform background charge. Since one k-point can distort a defect in the small supercell, r²SCAN relaxed it there with 3 symmetric ones, and the force that one alone then leaves was taken out of the other two methods' relaxations. Its distances and stretching constants are given for the large supercell in r²SCAN, and for the small one in the other two.", "In each of those, force constants were calculated for the guest and its first neighbours, and for any far-moved or spin-bearing atoms and their neighbours, by moves of ±0.02 Å, with symmetry used for equivalent atoms. In r²SCAN's small supercell that was done for the nearest 19 atoms, out to about the second neighbours, and every method takes the outer ones' part from there. HSE06 and PBEsol take the change from the small supercell to the large one from r²SCAN. Further out, to about 9 Å, the change in the force constants comes from the defect's strain and the pure crystal's third-order constants.", "Each phonon's rate of scattering is the T-matrix's, which holds to all orders for one defect in an endless crystal (after Mingo and others, 2010). It's averaged over the defect's orientations, multiplied by the concentration, and added to the phonon's other rates. A rate that is given for a frequency is a weighted mean over the phonons within about 12% of it, each scaled to it as the fourth power (or within about 20% and as the square, for the pure crystal's). So near a sharp resonance it can be far from the rate at that very frequency. Mass and bonds interfere, so their separate parts don't add up to the whole. A resonance here is a frequency at which one scattering channel's phase shift rises through an odd multiple of π/2, where that channel scatters as strongly as it can. It may be sharp or very broad, and is counted only if the shift goes on by at least 0.1π before it falls back. The shifts are found with the crystal's spectrum smoothed over about 0.2% of its highest frequency, so a resonance that needs a sharper feature of that spectrum, such as a flat band's edge, isn't counted. In 200 tests on coarser grids of frequencies and wavevectors, 96% gave the same result within 3%. In the others the lowest resonance moved by up to 60%, or was found on only one grid.", "The pure crystal was relaxed in each method, at 0 K and with no thermal expansion. HSE06's was relaxed in r²SCAN with the hybrid's change in the forces and stress added, as found in a supercell of 72 atoms.", "Its harmonic force constants come from moving each atom by ±0.02 Å, in r²SCAN in a supercell of 192 atoms. HSE06's and PBEsol's are those, plus the method's own difference from r²SCAN in 72 atoms. Each supercell has one k-point, away from Γ, and a cutoff of 420 eV. The dipoles' long-range part has VASP's Born charges in PBEsol, and the electronic permittivity in r²SCAN from our DFT code. It's multiplied by 1.01 in HSE06 and 0.92 in PBEsol, as fitted to their distant force constants.", "Its third- and fourth-order constants were fitted to the forces in small, randomly shaken supercells, in r²SCAN and in PBEsol. HSE06 has no fit of its own. It takes r²SCAN's, with the third order multiplied by 0.99, the ratio of the two methods' cubic forces in one shaken supercell.", "The conductivity is the lattice's alone, with three-phonon, four-phonon and natural isotope scattering, and is a mean over directions unless one is named. Relaxation times were summed over a mesh of 10,625 wavevectors, except in the three lowest branches, which our own script summed over 6,000 distinct ones that crowd towards Γ. There the three- and four-phonon rates are interpolated, with the three-phonon ones near Γ calculated on meshes two and four times as fine. For longer waves than were calculated, both are taken to fall as the square of the frequency. What the full solution of the Boltzmann equation adds to the relaxation times' result was taken from a mesh of 2,025 wavevectors, and the tunnelling between branches was added."], "known_error": "This method missed our pass mark against measurements at 300 K. For 11 impurities that give few free carriers, r²SCAN's added thermal resistivity is typically off by a factor of 1.6, either way, where the mark was 1.5. The worst three are off by 2.5 to 3, and the conductivity itself typically by 22%. Of 21 pairs of their samples that differ clearly, 15 are in the right order. A twelfth impurity gave no result. It's much worse for dopants that give free carriers. For five in Si, 3C-SiC and GaN, the measured added resistivity is typically four times r²SCAN's, and can be far more, probably because the carriers' own scattering is left out. So these values aren't those of a crystal with that many free carriers. The change in the force constants is cut off beyond the nearest atoms, in every method alike. Against r²SCAN's own forces for a frozen sound wave, on ten dopants, that put the bonds' part of the scattering off by about 10% in the middle of the acoustic band, and by a typical factor of 1.5 (2.7 at worst) at the lowest frequencies tested, either way. Against published calculations of 12 defects, r²SCAN's added resistivity is within 40% for nine. For three shallow dopants it's about two to four times smaller than theirs, which we haven't explained."}, "results": {"r²SCAN": {"mean_conductivity_at_300_K_without_free_carriers_W_per_m_K": {"pure": 339, "1e17 per cm³": 335, "1e18 per cm³": 312, "1e19 per cm³": 230, "1e20 per cm³": 92.1, "1e21 per cm³": 23.5}, "defects_per_cm3_that_lower_it_by": {"a tenth": 1.4e+18, "half": 2.7e+19}, "with_1e20_defects_per_cm3": {"fall_at_300_K_percent": 73, "added_thermal_resistivity_at_300_K_m_K_per_kW": 7.9, "conductivity_at_300_K_with_part_of_the_scattering_W_per_m_K": {"the change of mass alone": 137, "the change of the bonds alone": 121}, "other_conductivities_W_per_m_K": {"across c, at 300 K": {"pure": 347, "with_defects": 91.1}, "along c, at 300 K": {"pure": 324, "with_defects": 94.1}, "at 200 K": {"pure": 724, "with_defects": 112}, "at 400 K": {"pure": 219, "with_defects": 78.7}, "at 600 K": {"pure": 129, "with_defects": 61.0}, "with boundaries that limit free paths to 20 nm, at 300 K": {"pure": 36.8, "with_defects": 26.0}, "with boundaries that limit free paths to 100 nm, at 300 K": {"pure": 103, "with_defects": 48.6}, "with boundaries that limit free paths to 1000 nm, at 300 K": {"pure": 227, "with_defects": 66.9}}, "below_which_half_of_the_heat_is_carried_by_relaxation_times_at_300_K": {"frequency_THz": {"pure": 5.4}, "free_path_nm": {"pure": 280}}, "mean_scattering_rates_of_phonons_at_300_K_per_ns": {"2 THz": {"by_the_defects": 48, "by_their_mass_alone": 1.8, "by_their_bonds_alone": 4.6, "in_the_pure_crystal": 3.2}, "3 THz": {"by_the_defects": 110, "by_their_mass_alone": 17, "by_their_bonds_alone": 84, "in_the_pure_crystal": 7.0}, "4 THz": {"by_the_defects": 200, "by_their_mass_alone": 150, "by_their_bonds_alone": 350, "in_the_pure_crystal": 13}, "6 THz": {"by_the_defects": 120, "by_their_mass_alone": 150, "by_their_bonds_alone": 92, "in_the_pure_crystal": 32}, "8 THz": {"by_the_defects": 130, "by_their_mass_alone": 58, "by_their_bonds_alone": 120, "in_the_pure_crystal": 63}, "12 THz": {"by_the_defects": 160, "by_their_mass_alone": 69, "by_their_bonds_alone": 120, "in_the_pure_crystal": 150}}}, "lowest_resonance": {"frequency_THz": 2.4}, "the_guest's_neighbours": [{"to": "3 N", "distance_Å": 2.16, "stretching_constant_eV_per_Å2": 8.6}, {"to": "1 N", "distance_Å": 2.68, "stretching_constant_eV_per_Å2": 1.1}], "Al's_neighbours_in_the_pure_crystal": [{"to": "3 N", "distance_Å": 1.89, "stretching_constant_eV_per_Å2": 9.0}, {"to": "1 N", "distance_Å": 1.9, "stretching_constant_eV_per_Å2": 8.2}], "principal_stiffnesses_against_moving_that_atom_alone_eV_per_Å2": {"Sn": [15.1, 15.1, 15.3], "Al in the pure crystal": [20.8, 23.0, 23.0]}}, "HSE06": {"mean_conductivity_at_300_K_without_free_carriers_W_per_m_K": {"pure": 334, "1e17 per cm³": 330, "1e18 per cm³": 308, "1e19 per cm³": 228, "1e20 per cm³": 92.2, "1e21 per cm³": 23.5}, "defects_per_cm3_that_lower_it_by": {"a tenth": 1.4e+18, "half": 2.8e+19}, "with_1e20_defects_per_cm3": {"fall_at_300_K_percent": 72, "added_thermal_resistivity_at_300_K_m_K_per_kW": 7.9, "conductivity_at_300_K_with_part_of_the_scattering_W_per_m_K": {"the change of mass alone": 136, "the change of the bonds alone": 122}, "other_conductivities_W_per_m_K": {"across c, at 300 K": {"pure": 342, "with_defects": 91.0}, "along c, at 300 K": {"pure": 320, "with_defects": 94.5}, "at 200 K": {"pure": 712, "with_defects": 112}, "at 400 K": {"pure": 216, "with_defects": 78.7}, "at 600 K": {"pure": 127, "with_defects": 60.8}, "with boundaries that limit free paths to 20 nm, at 300 K": {"pure": 36.8, "with_defects": 26.1}, "with boundaries that limit free paths to 100 nm, at 300 K": {"pure": 102, "with_defects": 48.7}, "with boundaries that limit free paths to 1000 nm, at 300 K": {"pure": 224, "with_defects": 67.0}}, "below_which_half_of_the_heat_is_carried_by_relaxation_times_at_300_K": {"frequency_THz": {"pure": 5.3}, "free_path_nm": {"pure": 280}}, "mean_scattering_rates_of_phonons_at_300_K_per_ns": {"2 THz": {"by_the_defects": 47, "by_their_mass_alone": 1.9, "by_their_bonds_alone": 4.7, "in_the_pure_crystal": 3.3}, "3 THz": {"by_the_defects": 110, "by_their_mass_alone": 17, "by_their_bonds_alone": 84, "in_the_pure_crystal": 7.1}, "4 THz": {"by_the_defects": 190, "by_their_mass_alone": 160, "by_their_bonds_alone": 340, "in_the_pure_crystal": 14}, "6 THz": {"by_the_defects": 120, "by_their_mass_alone": 140, "by_their_bonds_alone": 89, "in_the_pure_crystal": 32}, "8 THz": {"by_the_defects": 130, "by_their_mass_alone": 59, "by_their_bonds_alone": 120, "in_the_pure_crystal": 65}, "12 THz": {"by_the_defects": 150, "by_their_mass_alone": 69, "by_their_bonds_alone": 120, "in_the_pure_crystal": 150}}}, "lowest_resonance": {"frequency_THz": 2.4}, "the_guest's_neighbours": [{"to": "3 N", "distance_Å": 2.13, "stretching_constant_eV_per_Å2": 9.6}, {"to": "1 N", "distance_Å": 2.71, "stretching_constant_eV_per_Å2": 1.0}], "Al's_neighbours_in_the_pure_crystal": [{"to": "3 N", "distance_Å": 1.89, "stretching_constant_eV_per_Å2": 8.8}, {"to": "1 N", "distance_Å": 1.9, "stretching_constant_eV_per_Å2": 7.9}], "principal_stiffnesses_against_moving_that_atom_alone_eV_per_Å2": {"Sn": [15.5, 15.5, 15.8], "Al in the pure crystal": [20.6, 22.8, 22.8]}}, "PBEsol": {"mean_conductivity_at_300_K_without_free_carriers_W_per_m_K": {"pure": 308, "1e17 per cm³": 305, "1e18 per cm³": 285, "1e19 per cm³": 211, "1e20 per cm³": 85.3, "1e21 per cm³": 21.6}, "defects_per_cm3_that_lower_it_by": {"a tenth": 1.5e+18, "half": 2.8e+19}, "with_1e20_defects_per_cm3": {"fall_at_300_K_percent": 72, "added_thermal_resistivity_at_300_K_m_K_per_kW": 8.5, "conductivity_at_300_K_with_part_of_the_scattering_W_per_m_K": {"the change of mass alone": 126, "the change of the bonds alone": 109}, "other_conductivities_W_per_m_K": {"across c, at 300 K": {"pure": 314, "with_defects": 83.7}, "along c, at 300 K": {"pure": 297, "with_defects": 88.4}, "at 200 K": {"pure": 644, "with_defects": 102}, "at 400 K": {"pure": 201, "with_defects": 73.1}, "at 600 K": {"pure": 118, "with_defects": 56.6}, "with boundaries that limit free paths to 20 nm, at 300 K": {"pure": 35.5, "with_defects": 25.2}, "with boundaries that limit free paths to 100 nm, at 300 K": {"pure": 97.6, "with_defects": 46.7}, "with boundaries that limit free paths to 1000 nm, at 300 K": {"pure": 211, "with_defects": 63.7}}, "below_which_half_of_the_heat_is_carried_by_relaxation_times_at_300_K": {"frequency_THz": {"pure": 5.2}, "free_path_nm": {"pure": 260}}, "mean_scattering_rates_of_phonons_at_300_K_per_ns": {"2 THz": {"by_the_defects": 120, "by_their_mass_alone": 2.3, "by_their_bonds_alone": 6.2, "in_the_pure_crystal": 3.7}, "3 THz": {"by_the_defects": 87, "by_their_mass_alone": 22, "by_their_bonds_alone": 150, "in_the_pure_crystal": 7.8}, "4 THz": {"by_the_defects": 200, "by_their_mass_alone": 210, "by_their_bonds_alone": 240, "in_the_pure_crystal": 15}, "6 THz": {"by_the_defects": 120, "by_their_mass_alone": 110, "by_their_bonds_alone": 95, "in_the_pure_crystal": 36}, "8 THz": {"by_the_defects": 140, "by_their_mass_alone": 65, "by_their_bonds_alone": 120, "in_the_pure_crystal": 70}, "12 THz": {"by_the_defects": 150, "by_their_mass_alone": 65, "by_their_bonds_alone": 120, "in_the_pure_crystal": 180}}}, "lowest_resonance": {"frequency_THz": 2.3}, "the_guest's_neighbours": [{"to": "3 N", "distance_Å": 2.15, "stretching_constant_eV_per_Å2": 8.6}, {"to": "1 N", "distance_Å": 2.67, "stretching_constant_eV_per_Å2": 1.0}], "Al's_neighbours_in_the_pure_crystal": [{"to": "3 N", "distance_Å": 1.89, "stretching_constant_eV_per_Å2": 8.8}, {"to": "1 N", "distance_Å": 1.9, "stretching_constant_eV_per_Å2": 7.9}], "principal_stiffnesses_against_moving_that_atom_alone_eV_per_Å2": {"Sn": [14.0, 14.0, 14.2], "Al in the pure crystal": [19.6, 21.8, 21.8]}}}, "agreement": "At 300 K, 1e20 of these defects per cm³ lower the mean conductivity by 73% in r²SCAN, 72% in HSE06 and 72% in PBEsol. So the methods agree closely on the added resistivity, whose largest value is 1.08 times the smallest. Beside that of the Al that it replaces, the guest's mean stiffness is 32% lower in r²SCAN, 29% lower in HSE06 and 33% lower in PBEsol. In every method the changes of mass and of the bonds scatter about equally. The lowest resonance is at 2.4 THz in r²SCAN, 2.4 THz in HSE06 and 2.3 THz in PBEsol.", "structure": {"host": {"cell_in_Å": {"r²SCAN": {"a": 3.105, "c": 4.976}, "HSE06": {"a": 3.104, "c": 4.975}, "PBEsol": {"a": 3.113, "c": 4.982}}, "sites_in_r²SCAN": [["Al", "2b", 0.3333, 0.6667, 0.0017], ["N", "2b", 0.3333, 0.6667, 0.3833]], "starting_structure": "a measured one from the Crystallography Open Database"}, "the_guest's_place_in_r²SCAN_as_fractions_of_the_cell": [0.333, 0.667, 0.025], "nearby_atoms_in_r²SCAN_in_Å_from_the_guest_with_x_along_a_and_y_in_the_plane_of_a_and_b": [["Sn", 0.0, 0.0, 0.0], ["N", 1.72, -0.99, -0.86], ["N", 0.0, 1.98, -0.86], ["N", -1.72, -0.99, -0.86], ["N", 0.0, 0.0, 2.68], ["Al", 1.58, -0.91, 2.52], ["Al", 0.0, 1.82, 2.52], ["Al", -1.58, -0.91, 2.52], ["Al", -1.55, 2.71, -0.12], ["Al", 1.57, -2.7, -0.12], ["Al", 3.12, -0.01, -0.12], ["Al", 1.55, 2.71, -0.12], ["Al", -3.12, -0.01, -0.12], ["Al", -1.57, -2.7, -0.12], ["N", 0.0, 0.0, -3.23], ["Al", 1.58, -0.91, -2.7], ["Al", 0.0, 1.82, -2.7], ["Al", -1.58, -0.91, -2.7]]}, "notes": {"on all the methods": ["These values are for this defect alone, spread at random, with no clusters or precipitates. The higher concentrations may be far more than the crystal can dissolve.", "A charged defect comes with free carriers or with other defects that balance its charge, and their own scattering is left out, as is any heat that carriers conduct. For a shallow dopant, the free carriers can scatter more than the dopant does.", "The charge's pull on the ions is included only within the supercell. In 16 tests in r²SCAN, carrying it on to 11 Å by Coulomb's law typically raised the added resistivity by about 10% (from −4 to +21%), so it's probably a little low here, unless other charges screen that pull. The rates at the lowest frequencies typically rose by half, and at most nearly threefold, while some others fell. In 56 more tests it moved the lowest resonance by over 10% in about a tenth, and at most by a factor of two.", "Spin–orbit coupling is left out.", "In r²SCAN, the added resistivity at 1e20 per cm³ changes by 2.2% without the finest mesh of wavevectors, by relaxation times, and by 1.8% if the second neighbours' own force constants come from the strain alone.", "The pure crystal's own force constants and scattering rates were calculated once beforehand, in 203 core-hours, which the runs below leave out.", "VASP prints its BRMIX warning once in a charged cell's first, rough run, since that starts from neutral atoms' density. That one is harmless."]}, "run_times": ["r²SCAN relaxation in VASP, 2 runs (72 to 192 atoms): 437 to 1,193 s each on 32 vCPUs (AMD EPYC, Intel Xeon).", "r²SCAN relaxation in VASP (72 atoms): 83 s on 16 vCPUs (AMD EPYC).", "r²SCAN force constants in VASP (72 atoms): 1,996 s on 16 vCPUs (AMD EPYC).", "the change in the force constants, and the supercell's stability, 4 runs: 2 s each on 4 vCPUs (AMD EPYC).", "r²SCAN force constants in VASP, 3 runs (192 atoms): 822 to 3,037 s each on 32 vCPUs (AMD EPYC, Intel Xeon).", "the T-matrix, and the Boltzmann equation in phono3py, 3 runs: 191 to 256 s each on 16 vCPUs (AMD EPYC, Intel Xeon).", "the scattering's phase shifts, for any resonances, 3 runs: 48 to 72 s each on 16 vCPUs (AMD EPYC).", "HSE06 relaxation in VASP (72 atoms): 494 s on 16 vCPUs (AMD EPYC).", "HSE06 force constants in VASP (72 atoms): 1,765 s on 16 vCPUs (Intel Xeon).", "PBEsol relaxation in VASP (72 atoms): 89 s on 16 vCPUs (AMD EPYC).", "PBEsol force constants in VASP (72 atoms): 529 s on 16 vCPUs (AMD EPYC)."]}